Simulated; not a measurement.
{"formula": "Ba3NiO5", "space_group": "I4/mcm", "property": "magnetocrystalline anisotropy and orbital moments", "method": {"name": "r²SCAN with spin–orbit coupling, by second variation with a local stand-in for r²SCAN's exchange–correlation kernel in the spins' response", "program": "dft", "known_error": "On 20 ferromagnetic metals in our tests, given their measured structures and orders, it had the measured easy direction for 15 and the anisotropy constant within a factor of two for 10, but another order can reverse its sign."}, "notes": ["These values belong to the calculated collinear order, which may well not be the real one, and another order would have others.", "The finest k-mesh has 1,000 points, with 169 empty bands and a smearing of 0.1 eV.", "An element's sites are numbered as they come in the structure.", "The remaining notes are on the crystal's structure and ground state.", "r²SCAN+U can choose the wrong magnetic order, or give one to a crystal that really has none."], "caution": "The crystal's structure or ground state is in some doubt; see the notes after the results.", "structure": {"cell": {"a": 7.257, "c": 11.617}, "sites": [["Ba", "4a", 0, 0, 0.25], ["Ba", "8h", 0.1741, 0.6741, 0], ["Ni", "4b", 0, 0.5, 0.25], ["O", "4c", 0, 0, 0], ["O", "16l", 0.1395, 0.6395, 0.3463]], "relaxed_in": "r²SCAN+U (U = 2.4 eV on Ni)", "starting_structure": "a calculated one from the Alexandria database"}, "values": {"anisotropy_constant_MJ_per_m3": null}, "ground_state": {"method": "r²SCAN+U", "program": "dft", "energy_above_hull_meV_per_atom": 68, "magnetic_order": "ferromagnetic"}, "notes_on_the_results": {"notes": ["None of the figures below is given as a value, since it is an oxide or a halide that comes out as a metal, which is often false and then spoils the anisotropy.", "Spin–orbit coupling is added to the collinear state by second variation. In r²SCAN the spin moments within atomic spheres are Ni 1.92, O1 0.22, O2 0.38 μB. This calculation leaves out the U, so its moments and gap differ from the ground state's. The net spin moment gives μ₀M = 0.30 T. The magnetic atoms are taken to be those of Ni.", "The easiest direction comes out as c. Spins along [110] cost 2.15 meV per magnetic atom more, and along [1 −1 0], the hardest, 2.31. The barrier between the first two is K = 2.25 MJ/m³, to within about 0.04 from the k-points and their smearing. The order has less symmetry than the crystal, and these directions are for one of its domains.", "Orbital moments within atomic spheres, in second variation, with the spins along c and then along [110], and positive where parallel to the atom's spin: Ba2 0.003 and 0.002; Ni 0.089 and 0.068; O1 −0.011 and 0.000 μB.", "The remaining notes are on the crystal's structure and ground state.", "A distortion to a lower symmetry strains the crystal by up to 0.6% and shifts atoms by up to 0.01 Å, which is averaged out in the structure that is given.", "The crystal comes out as a metal with its U, which suits insulators: a U favours moments, and an order of charges or orbitals that would open a gap can be missed."]}, "run_times": {"this_property": ["r²SCAN single point with force-theorem magnetic anisotropy, 2 runs (18 atoms, 5×5×5 k-mesh, spin-polarised): 78 s and 3.1 min (10×10×10 k-mesh for the non-self-consistent bands) on 16 vCPUs (AMD EPYC).", "pymatgen, Ewald sums of magnetic dipoles: 1 s on 4 vCPUs (AMD EPYC).", "Together these used 70 vCPU-minutes."]}}